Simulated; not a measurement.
{"formula": "Na2MnTe3", "space_group": "C2/m", "property": "orbital make-up of the electronic states", "method": {"name": "r²SCAN+rVV10, with Löwdin's projections of the states", "program": "our DFT code", "known_error": "In our tests on 61 crystals, our DFT code and VASP agreed within 0.05 eV on a centre and 1 point on a share nine times in ten, but another choice of orbitals often changes a share by 10 to 60% of itself, and typically moves a centre by 0.1 eV, or by 0.3 for an early metal's d and 0.7 for a metal's p."}, "notes": ["Our DFT code projects the states on free atoms' orbitals, made orthogonal by Löwdin's method, and our own script averages over energy, so counts and shares are approximate.", "A shell's centre is the mean energy of the middle 80% of its filled states, over all its element's atoms, and its marks are the means around their 10% and 90% points. Its count includes its share of the bonds, so a formally empty shell has one too.", "Energies are from the Fermi level, and states are counted down to −12 eV, or −17 for Te 5s and Te 5p. A shell may have gaps between its marks, so its centre is a mean and needn't be a level. Weight in a distant band can pull a mark far out, and the centre too.", "Densities of states are of both spins, and are converged to about 5%, except beside narrow peaks and in dips. Those at the Fermi level are averaged over about 0.1 eV, so beside a steep edge they take in its tail.", "The rest of the states lies in shells that aren't named, such as most elements' outer s, or in no orbital, as between the atoms. Most metals' empty p shells aren't projected on, so their neighbours' counts and shares take in part of that weight.", "These states are calculated without spin–orbit coupling, which would split Te 5p.", "The remaining notes are on the crystal's structure and ground state.", "r²SCAN+rVV10 can give a metal moments that are too large, or that the real one lacks, and can choose the wrong order."], "structure": {"cell": {"a": 7.276, "b": 12.603, "c": 7.664, "beta": 108.79}, "sites": [["Na", "2a", 0, 0, 0], ["Na", "2d", 0, 0.5, 0.5], ["Na", "4g", 0, 0.3498, 0], ["Mn", "4h", 0, 0.1674, 0.5], ["Te", "4i", 0.1983, 0, 0.7111], ["Te", "8j", 0.2391, 0.189, 0.2899]], "relaxed_in": "r²SCAN+rVV10", "starting_structure": "a calculated one from the Alexandria database"}, "values": {"filled_shells": {"Mn 3d": {"electrons_per_atom": 5.5, "centre_eV": -3.39, "lower_mark_eV": -4.3, "upper_mark_eV": -1.7}, "Te 5s": {"electrons_per_atom": 1.8, "centre_eV": -10.77, "lower_mark_eV": -11.6, "upper_mark_eV": -9.0}, "Te 5p": {"electrons_per_atom": 4.8, "centre_eV": -2.25, "lower_mark_eV": -4.1, "upper_mark_eV": -0.7}}, "states_at_the_fermi_level_per_eV_per_atom": 0.21, "mean_states_per_eV_per_atom_in_ranges_from_the_fermi_level": {"−1.5 to 0 eV": 0.63, "−0.3 to 0 eV": 0.27, "0 to 0.3 eV": 0.21, "0 to 1.5 eV": 0.27}, "shares_at_the_fermi_level_percent": {"Te 5p": 82, "Mn 3d": 11, "Te 5s": 2, "the rest": 5}, "states_at_the_fermi_level_per_eV_per_atom_of_its_element": {"Mn 3d": 0.13, "Te 5s": 0.008, "Te 5p": 0.34}}, "ground_state": {"method": "r²SCAN+rVV10", "program": "our DFT code", "energy_above_hull_meV_per_atom": 68, "magnetic_order": "ferromagnetic"}, "notes_on_the_results": {"notes": ["Within 1.5 eV of the Fermi level the density of states, per eV and atom and averaged over about 0.1 eV, is highest (0.96) at −1.05 eV. It stays above half of that from −2.83 to −0.68 eV, which reaches beyond those 1.5 eV. Within 1.5 eV of the Fermi level it is lowest (0.016) at +1.25 eV.", "The remaining notes are on the crystal's structure and ground state.", "Spin–orbit coupling takes the ground state's density of states at the Fermi level from 0.21 to 0.27 per eV per atom."]}, "run_times": {"this_property": ["Our DFT code, r²SCAN+rVV10 single point with density of states (12 atoms, 180 k-points, 1,089-point k-mesh for the density of states, spin-polarised): 4.2 min on 16 vCPUs (Intel Xeon)."]}}